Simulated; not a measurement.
{"material": "amorphous SiO₂/largely crystalline HfO₂ with an oxide layer of 50% Nd and 50% W", "family": "dipole layers between amorphous silica and largely crystalline hafnia", "design": {"dopant": "W", "codopant": "Nd", "share": 50}, "added_cations_1e14_per_cm2": {"Nd": 3.63, "W": 3.63}, "method": "Learned potentials made this structure. NEP89 quenched the two films, and PET-MAD relaxed them, and then, with every mass set to 25 u, melted the middle of the stack at 5000 K, held it at 3200 K for 4.5 ps, cooled it to 1400 K in 9 ps and then to 100 K, and relaxed it. r²SCAN in our DFT code at 500 eV (PAW, Γ point, dipole correction) then relaxed it for up to 12 steps, towards 0.12 eV/Å. Atoms tagged 0 stayed where the potentials put them, and those tagged 2 moved as one body. The undoped stacks' and crystalline oxides' values were calculated beforehand in our DFT code, with the same PAW files. A threshold shift is the vacuum step of a blank, which is the same stack with a layer of HfO₂, less this stack's. The learned potential is poor for open 4f shells, so it melted La in place of Nd, and only the DFT relaxation tells the two apart. There Nd is trivalent, with its 4f electrons held in the core, so their levels are left out of the gap.", "check_against_measurements": "This method missed its check: for six elements, differences between mean shifts were 0.32 V off, where 0.25 was allowed and predicting no change gives 0.44. That supports a large change's direction, and not its size. The other quantities are unchecked. No measured shift was compared for Nd. No measured shift was compared for W.", "limits": "There is no silicon channel, gate metal or fixed charge, and the layer was put at the interface by hand. The potentials have no explicit long-range electrostatics. PET-MAD's energies favour large dipoles more than r²SCAN's do, so it probably exaggerates differences between layers. The slab's free faces can set its gap. The melt's height is fixed by an assumed volume for each oxide, which the added thickness mostly repeats.", "note": "This is one small glass. Its step scatters from glass to glass by 0.6 to 1.2 V, depending on the layer, so only the mean of many is a prediction. A state's shares are as our DFT code divides it among the atoms, and another division would give other shares.", "caution": "Some of these results are doubtful; see the notes after them.", "zero_of_the_shifts": "The blank only adds HfO₂ to HfO₂, which should shift nothing, yet its vacuum step lies 0.26 ± 0.05 V from that of the stack with no layer, for an unknown cause. So the zero of these shifts is unsure by about that much, and those from the blank were mostly more negative than the measured ones.", "threshold_shift_of_all_cells_V": {"mean": -0.322, "standard_error": 0.081, "cells": 128, "mean_from_the_stack_with_no_layer": -0.058}, "r2SCAN": {"vacuum_step_hafnia_less_silica_eV": 0.02, "slab_gap_eV": 2.435, "highest_filled_state_shares": {"O": 0.94, "Si": 0.0, "Hf": 0.06, "W": 0.0, "Nd": 0.0}, "lowest_empty_state_shares": {"O": 0.36, "Si": 0.0, "Hf": 0.04, "W": 0.6, "Nd": 0.0}, "threshold_shift_V": -1.613, "largest_force_left_eV_per_angstrom": 0.588, "dopants": {"Nd": {"effective_coordination_number": 5.24, "oxygen_bond_angstrom": 2.351, "share_of_its_oxygens_on_Si": 0.42, "share_of_its_oxygens_on_Hf": 0.26}, "W": {"effective_coordination_number": 4.38, "oxygen_bond_angstrom": 1.831, "share_of_its_oxygens_on_Si": 0.11, "share_of_its_oxygens_on_Hf": 0.44}}, "Si_O_Si_bridges": 43, "oxygens_on_one_Si": 10, "O_O_bonds": 0}, "structure_from_the_learned_potentials": {"cell_angstrom": [10.5, 10.5, 30.0], "elements": "O O O Si O O Si O O Si Si Si O O Si Si O Si O Si O Si Si Si O O Si O Si O O O Si Si O O Si O O Si O O Si O O O O O O O O O O Si O Si Si O O Si O O O O O O O O Si O O O O O O O Hf Hf Hf Hf Hf Hf O Hf O Hf O O O O Hf O Hf O O O Hf O O Hf O O O O O O Hf Hf O O O O Hf Hf O O O O O O O O O O Hf O O O O O Hf Hf Hf Hf O Hf O Hf O O O O O Hf O O O W Nd O O O Nd O O Nd Nd O O O O W O O O O O W O W", "tags": "10010000100000111011110111110010001010000100001011110011000110000111010121122221211111121222112222112211111121212121211121222121221122221212122111111111111111111111111111", "positions_angstrom": [[3.346, 1.246, 12.338], [1.394, 6.51, 7.398], [8.62, 4.161, 5.141], [10.346, 9.761, 12.648], [8.257, 10.079, 8.68], [5.277, 7.773, 5.612], [3.845, 8.242, 6.18], [9.301, 0.424, 6.579], [4.433, 8.194, 10.217], [4.896, 7.31, 8.891], [1.675, 0.043, 8.766], [8.517, 4.153, 8.269], [9.757, 8.275, 7.312], [2.667, 0.768, 7.729], [6.422, 1.206, 10.978], [6.594, 3.018, 13.706], [3.399, 9.082, 12.492], [6.628, 7.547, 6.466], [4.711, 5.816, 9.464], [2.818, 10.439, 13.183], [3.911, 2.383, 9.865], [8.527, 9.565, 10.248], [4.367, 3.67, 6.183], [3.642, 7.752, 11.593], [6.12, 9.782, 14.459], [9.166, 10.267, 13.552], [9.15, 6.523, 10.219], [9.969, 9.794, 10.998], [2.022, 5.938, 6.016], [6.277, 7.185, 8.033], [7.572, 0.108, 11.048], [3.202, 4.806, 6.049], [3.911, 0.792, 6.719], [8.727, 9.536, 7.23], [6.449, 2.34, 9.698], [3.847, 7.892, 7.784], [4.762, 9.716, 15.277], [3.892, 2.138, 5.761], [4.679, 3.568, 7.773], [0.535, 7.675, 8.118], [0.061, 2.708, 6.309], [5.546, 2.547, 14.885], [7.195, 4.681, 5.811], [7.486, 8.92, 6.398], [1.434, 8.998, 8.362], [0.747, 5.16, 5.299], [4.256, 8.129, 15.482], [3.81, 9.864, 5.938], [10.458, 6.961, 9.404], [6.254, 2.184, 12.254], [4.553, 6.652, 12.365], [5.089, 0.332, 10.677], [7.202, 4.192, 7.349], [10.064, 4.243, 5.96], [8.238, 7.91, 10.329], [0.723, 6.859, 12.256], [5.148, 2.332, 8.701], [7.341, 6.294, 5.75], [0.371, 0.977, 8.565], [3.627, 1.027, 10.773], [2.38, 0.172, 10.205], [2.702, 7.331, 5.426], [9.688, 4.899, 7.412], [8.979, 2.593, 8.385], [5.714, 4.137, 5.333], [0.216, 8.203, 12.924], [9.907, 6.122, 11.605], [8.394, 5.168, 9.603], [9.943, 1.676, 7.434], [2.109, 7.081, 11.4], [5.21, 1.019, 7.715], [1.22, 0.046, 13.05], [9.886, 0.86, 24.859], [1.018, 8.554, 15.959], [7.222, 1.609, 19.983], [1.136, 3.254, 22.843], [2.889, 4.671, 23.325], [1.136, 2.008, 24.431], [8.142, 7.253, 24.434], [9.841, 5.673, 19.47], [6.388, 4.672, 23.324], [6.184, 0.459, 18.777], [1.153, 6.711, 19.404], [8.076, 8.495, 20.695], [8.706, 8.984, 16.499], [2.971, 0.305, 19.482], [2.963, 7.09, 20.923], [8.148, 8.502, 22.852], [6.523, 7.062, 20.822], [1.138, 5.781, 23.044], [9.889, 9.917, 23.337], [1.14, 8.503, 22.851], [1.173, 3.074, 20.758], [1.097, 4.199, 18.93], [9.892, 8.549, 24.814], [2.888, 8.551, 24.807], [8.137, 2.006, 24.429], [2.886, 3.303, 24.8], [9.708, 7.123, 20.873], [6.514, 5.443, 19.457], [9.887, 3.302, 24.805], [4.637, 0.533, 23.041], [9.926, 9.673, 21.137], [1.356, 0.947, 18.446], [9.544, 1.296, 17.258], [2.712, 4.453, 21.078], [4.793, 8.093, 20.852], [2.854, 5.643, 19.527], [4.639, 5.785, 23.036], [3.586, 5.223, 14.807], [6.385, 3.302, 24.795], [2.369, 1.618, 20.805], [2.886, 9.919, 23.333], [4.403, 8.066, 17.539], [2.892, 6.108, 24.853], [6.389, 9.578, 21.256], [8.14, 0.529, 23.045], [9.934, 4.432, 21.157], [8.285, 4.333, 19.094], [9.946, 1.966, 20.225], [2.887, 0.863, 24.856], [6.395, 7.462, 17.057], [1.135, 0.531, 23.046], [4.635, 3.259, 22.841], [6.387, 9.92, 23.333], [8.033, 9.746, 19.06], [6.389, 6.109, 24.852], [4.525, 1.374, 19.143], [8.143, 3.253, 22.843], [8.14, 5.782, 23.041], [9.823, 0.364, 18.958], [8.194, 3.069, 20.732], [4.636, 2.009, 24.425], [4.64, 7.255, 24.431], [9.888, 6.107, 24.857], [9.889, 4.668, 23.329], [5.36, 4.063, 18.484], [1.139, 7.254, 24.435], [6.612, 4.411, 21.118], [6.39, 8.551, 24.805], [2.765, 9.544, 21.083], [4.638, 8.507, 22.849], [6.385, 0.862, 24.853], [1.015, 8.259, 20.803], [5.04, 10.018, 16.879], [8.051, 2.632, 14.188], [8.102, 6.825, 18.849], [2.305, 4.528, 13.859], [5.78, 6.476, 14.518], [8.174, 6.496, 15.376], [4.684, 6.573, 19.105], [10.103, 6.677, 17.414], [7.988, 0.604, 15.244], [1.086, 5.845, 13.503], [5.928, 4.774, 16.122], [4.995, 4.554, 11.207], [1.026, 2.632, 17.019], [4.922, 9.234, 19.209], [3.542, 2.959, 16.804], [0.294, 8.975, 18.825], [2.961, 3.97, 12.326], [5.303, 3.223, 16.785], [2.662, 6.649, 17.383], [1.476, 3.247, 14.75], [3.45, 0.018, 14.676], [2.652, 9.008, 18.164], [6.47, 1.832, 17.241], [1.216, 7.872, 17.498], [6.278, 4.544, 13.209], [8.247, 7.365, 16.893]]}, "structure_after_r2SCAN": {"cell_angstrom": [10.5, 10.5, 30.0], "elements": "O O O Si O O Si O O Si Si Si O O Si Si O Si O Si O Si Si Si O O Si O Si O O O Si Si O O Si O O Si O O Si O O O O O O O O O O Si O Si Si O O Si O O O O O O O O Si O O O O O O O Hf Hf Hf Hf Hf Hf O Hf O Hf O O O O Hf O Hf O O O Hf O O Hf O O O O O O Hf Hf O O O O Hf Hf O O O O O O O O O O Hf O O O O O Hf Hf Hf Hf O Hf O Hf O O O O O Hf O O O W Nd O O O Nd O O Nd Nd O O O O W O O O O O W O W", "tags": "10010000100000111011110111110010001010000100001011110011000110000111010121122221211111121222112222112211111121212121211121222121221122221212122111111111111111111111111111", "positions_angstrom": [[3.349, 1.253, 12.311], [1.394, 6.51, 7.398], [8.62, 4.161, 5.141], [10.319, 9.832, 12.552], [8.257, 10.079, 8.68], [5.277, 7.773, 5.612], [3.845, 8.242, 6.18], [9.301, 0.424, 6.579], [4.436, 8.182, 10.223], [4.896, 7.31, 8.891], [1.675, 0.043, 8.766], [8.517, 4.153, 8.269], [9.757, 8.275, 7.312], [2.667, 0.768, 7.729], [6.368, 1.15, 10.951], [6.315, 2.909, 13.686], [3.386, 9.096, 12.428], [6.628, 7.547, 6.466], [4.718, 5.816, 9.472], [2.796, 10.438, 13.125], [3.895, 2.399, 9.857], [8.505, 9.554, 10.233], [4.367, 3.67, 6.183], [3.593, 7.738, 11.57], [6.004, 9.885, 14.263], [9.165, 10.428, 13.426], [9.15, 6.51, 10.216], [9.956, 9.863, 10.91], [2.022, 5.938, 6.016], [6.277, 7.185, 8.033], [7.506, 0.044, 11.035], [3.202, 4.806, 6.049], [3.911, 0.792, 6.719], [8.727, 9.536, 7.23], [6.439, 2.315, 9.703], [3.847, 7.892, 7.784], [4.694, 9.616, 15.098], [3.892, 2.138, 5.761], [4.679, 3.568, 7.773], [0.535, 7.675, 8.118], [0.061, 2.708, 6.309], [5.081, 2.592, 14.739], [7.195, 4.681, 5.811], [7.486, 8.92, 6.398], [1.434, 8.998, 8.362], [0.747, 5.16, 5.299], [4.161, 8.042, 15.162], [3.81, 9.864, 5.938], [10.454, 6.958, 9.397], [6.117, 2.058, 12.247], [4.408, 6.578, 12.358], [5.037, 0.302, 10.576], [7.202, 4.192, 7.349], [10.064, 4.243, 5.96], [8.242, 7.902, 10.332], [0.68, 6.913, 12.233], [5.148, 2.332, 8.701], [7.341, 6.294, 5.75], [0.371, 0.977, 8.565], [3.607, 1.028, 10.748], [2.353, 0.182, 10.206], [2.702, 7.331, 5.426], [9.688, 4.899, 7.412], [8.979, 2.593, 8.385], [5.714, 4.137, 5.333], [0.097, 8.261, 12.813], [9.906, 6.096, 11.596], [8.402, 5.164, 9.592], [9.943, 1.676, 7.434], [2.045, 7.133, 11.345], [5.21, 1.019, 7.715], [1.208, 0.067, 12.962], [9.503, 0.391, 24.454], [0.606, 8.317, 15.618], [7.378, 1.033, 19.408], [0.754, 2.784, 22.438], [2.507, 4.201, 22.919], [0.754, 1.538, 24.025], [7.76, 6.783, 24.029], [9.541, 5.238, 19.041], [6.006, 4.202, 22.918], [5.881, -0.017, 18.553], [0.882, 6.286, 18.926], [7.73, 7.926, 20.312], [8.406, 8.739, 16.084], [2.732, 0.039, 19.371], [2.638, 6.618, 20.507], [7.765, 8.032, 22.446], [6.144, 6.534, 20.458], [0.756, 5.312, 22.638], [9.507, 9.447, 22.932], [0.758, 8.033, 22.445], [0.929, 2.471, 20.328], [0.714, 3.768, 18.493], [9.51, 8.079, 24.408], [2.505, 8.081, 24.402], [7.755, 1.536, 24.024], [2.504, 2.834, 24.394], [9.424, 6.649, 20.457], [6.08, 4.99, 19.019], [9.504, 2.832, 24.399], [4.255, 0.063, 22.635], [9.512, 9.197, 20.75], [1.047, 0.96, 18.67], [9.344, 0.864, 17.093], [2.294, 4.031, 20.663], [4.43, 7.629, 20.471], [2.615, 5.13, 19.093], [4.257, 5.316, 22.63], [3.461, 4.93, 14.796], [6.003, 2.832, 24.389], [2.317, 1.232, 20.843], [2.504, 9.449, 22.928], [4.068, 7.838, 17.234], [2.51, 5.638, 24.447], [6.06, 9.131, 20.807], [7.758, 0.059, 22.639], [9.574, 3.988, 20.714], [7.908, 3.901, 18.679], [9.61, 1.465, 20.334], [2.505, 0.393, 24.45], [6.095, 7.271, 16.776], [0.753, 0.061, 22.64], [4.253, 2.789, 22.435], [6.005, 9.45, 22.927], [7.713, 9.14, 18.66], [6.007, 5.639, 24.446], [4.406, 1.012, 19.166], [7.761, 2.784, 22.437], [7.758, 5.312, 22.635], [9.347, 0.013, 18.936], [7.902, 2.696, 20.346], [4.254, 1.539, 24.019], [4.258, 6.785, 24.025], [9.506, 5.637, 24.451], [9.507, 4.199, 22.923], [4.351, 3.876, 18.383], [0.757, 6.784, 24.03], [6.22, 3.905, 20.657], [6.008, 8.081, 24.399], [2.373, 9.085, 20.72], [4.256, 8.038, 22.443], [6.003, 0.392, 24.448], [0.71, 7.761, 20.408], [4.988, 9.797, 16.711], [7.683, 2.528, 14.352], [7.742, 6.38, 18.516], [2.087, 4.497, 13.807], [5.546, 6.16, 14.568], [7.859, 6.213, 15.16], [4.364, 6.342, 18.697], [9.76, 6.499, 17.11], [7.896, 0.413, 15.141], [1.086, 5.998, 13.538], [5.718, 4.565, 16.371], [4.704, 4.518, 11.22], [0.709, 2.224, 16.769], [4.447, 8.924, 18.934], [3.086, 2.451, 16.59], [0.087, 8.713, 18.546], [2.643, 3.949, 12.229], [4.817, 2.961, 16.64], [2.398, 6.497, 16.94], [1.101, 3.309, 14.647], [3.364, -0.023, 14.631], [2.34, 8.949, 17.605], [6.009, 1.705, 17.15], [0.948, 7.684, 17.153], [6.068, 4.419, 13.118], [7.959, 7.161, 16.638]]}, "notes_on_the_results": {"known_limit": "Where our DFT code holds a lanthanide's 4f shell in the core, it uses pslibrary's PAW files with an added f projector. That projector was set by agreement with VASP, so a repeat in VASP isn't wholly independent. "}, "run_times": ["melt and quench of 2 cells with the learned potential PET-MAD, 64 runs (170 atoms): 2,180 to 5,684 s each on 4 vCPUs (AMD EPYC, Intel Xeon).", "r²SCAN relaxation in our DFT code, 128 runs (170 atoms): 143 to 1,262 s each on 16 vCPUs (AMD EPYC, Intel Xeon).", "HSE06 single point in our DFT code, 4 runs (170 atoms): 430 to 771 s each on 16 vCPUs (AMD EPYC, Intel Xeon)."]}